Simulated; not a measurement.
{"material": "amorphous As₃₇Te₄₀Se₂₃", "nominal_atomic_percent": {"As": 37.0, "Se": 23.0, "Te": 40.0}, "how_its_cells_were_made": "A learned potential (a NEP) cooled 6 melts of about 99 atoms (starting temperature 1200 K) at 0.7 K/ps, under 0.3 GPa, and another, PET-MAD, annealed them. VASP, in r²SCAN+rVV10 without spin, then relaxed each glass's atoms and volume at 0 K. The melts were cooled under a load, which was chosen to bring six trial glasses near their measured densities. So fast a quench leaves more disorder than a real glass has, and the composition may really crystallise or unmix.", "cell": "Number 2 of 6. One cell's values scatter about the glass's.", "atoms_in_the_cell": {"As": 36, "Se": 23, "Te": 39}, "structure": {"method": "A learned potential's quench, last relaxed in r²SCAN+rVV10 by our DFT code.", "cubic_cell_side_angstrom": 14.496, "positions_angstrom": {"As": [[5.51, 5.82, 10.86], [12.56, 5.48, 2.89], [2.61, 10.84, 9.17], [10.04, 10.82, 7.84], [4.37, 14.48, 1.13], [10.27, 1.0, 2.48], [2.56, 7.66, 3.24], [11.26, 4.07, 4.49], [4.54, 6.82, 6.06], [13.12, 0.42, 0.07], [8.69, 9.65, 2.31], [12.14, 10.78, 4.6], [4.51, 2.17, 11.4], [3.74, 7.23, 13.34], [6.91, 11.27, 14.1], [6.37, 10.08, 5.02], [10.85, 8.25, 11.0], [9.04, 5.86, 9.18], [0.29, 11.23, 6.31], [4.49, 4.06, 3.88], [7.67, 0.3, 14.24], [1.25, 4.89, 7.95], [3.33, 11.9, 3.88], [11.29, 13.81, 13.2], [13.72, 8.72, 1.7], [10.31, 2.23, 8.28], [1.28, 6.23, 1.6], [1.97, 4.91, 11.55], [8.56, 7.11, 11.25], [2.93, 9.15, 0.19], [3.83, 4.2, 10.08], [13.35, 3.41, 5.72], [8.12, 3.31, 11.93], [13.5, 10.16, 9.4], [6.03, 9.79, 12.33], [10.0, 7.82, 5.13]], "Se": [[5.95, 3.05, 13.11], [6.85, 4.83, 9.07], [12.58, 0.32, 2.45], [6.29, 9.48, 2.66], [8.89, 5.39, 12.98], [0.74, 11.33, 10.65], [9.38, 1.85, 13.46], [10.45, 5.64, 6.12], [5.47, 12.33, 5.01], [4.24, 9.2, 5.72], [2.17, 12.33, 7.3], [13.61, 5.46, 6.92], [8.84, 9.75, 14.4], [6.0, 7.91, 13.87], [10.81, 8.65, 8.17], [2.23, 6.48, 5.35], [3.85, 12.19, 1.57], [0.38, 9.18, 7.64], [0.94, 9.47, 3.26], [7.54, 13.01, 12.54], [4.29, 12.39, 10.04], [12.35, 8.42, 4.94], [5.68, 6.16, 4.01]], "Te": [[8.0, 0.62, 5.99], [4.38, 7.83, 9.52], [10.52, 0.32, 5.03], [1.51, 7.17, 10.19], [12.38, 11.04, 1.86], [7.41, 10.85, 8.57], [10.74, 3.98, 10.19], [11.57, 7.79, 13.66], [9.46, 7.15, 2.61], [0.24, 3.51, 10.01], [6.05, 0.46, 3.14], [3.64, 10.81, 12.76], [9.4, 13.35, 1.19], [12.81, 12.23, 7.83], [7.09, 8.18, 8.2], [9.6, 11.06, 5.16], [2.22, 1.18, 2.0], [10.2, 10.79, 11.27], [12.94, 6.02, 12.05], [1.36, 14.36, 12.39], [6.41, 3.06, 2.38], [1.86, 2.51, 6.63], [2.11, 14.11, 4.52], [13.43, 3.91, 13.8], [12.8, 1.65, 7.66], [4.66, 14.26, 8.23], [12.61, 0.24, 11.0], [6.46, 1.19, 9.73], [5.07, 3.07, 6.31], [12.4, 11.37, 13.01], [2.14, 1.29, 9.12], [0.45, 9.04, 13.86], [3.52, 5.24, 0.64], [11.28, 4.15, 0.98], [2.16, 2.26, 13.61], [0.39, 4.19, 2.97], [10.09, 0.07, 9.75], [0.32, 12.9, 0.08], [7.82, 3.4, 6.05]]}}, "density": {"method": "The volume that VASP's r²SCAN+rVV10 gave after the learned potential's quench.", "known_error": "It was about 4% under the measured density in 32 chalcogenide glasses and films.", "g_per_cm3": 5.17}, "thermal_conductivity": {"method": "Calculated by the harmonic theory of Allen and Feldman, in r²SCAN+rVV10 without spin, by our plane-wave PAW DFT code. That relaxed the cell's atoms again at its volume, to 0.003 eV/Å, and found its force constants by perturbation theory, at 300 eV and Γ. They were interpolated to 4×4×4 wavevectors. The long-ranged forces of the Born charges are left out in this cell, where the filled and empty levels at that k-point, which may be a defect's, lie within 0.5 eV, and the levels there are smeared by 0.05 eV. A mode's diffusivity sums its couplings to the others by the heat flux, and we gave that sum's delta function a Gaussian's standard deviation of 0.32 meV, which is four spacings of the lower half of the modes. The modes have Bose–Einstein statistics, and the structure is frozen at every temperature. Anharmonicity, the long free paths of sound waves, any electrons' heat and a film's interfaces are left out.", "known_error": "It usually reads low, and it failed its check on changes. For about 35 chalcogenide glasses and films at room temperature, it gave a median of about 0.75 of the measured value, and 0.6 to 1.15 for eight in ten. Most bulk selenides read about 0.7, as did Ge₂Sb₂Te₅, the best-measured film, while one laboratory's films and two Te-rich glasses mostly read high. It followed the changes among bulk Ge–Ga–Se glasses, but among like tellurides it did worse than assuming none. Other temperatures are unchecked, and many such glasses soften or crystallise below 600 K.", "cautions": ["Some of these results are doubtful; see the notes after them."], "at_300_k_w_per_m_k": 0.14, "along_x_y_and_z_at_300_k_w_per_m_k": [0.137, 0.141, 0.143], "by_temperature_w_per_m_k": {"100 K": 0.132, "150 K": 0.137, "200 K": 0.139, "250 K": 0.14, "300 K": 0.14, "400 K": 0.141, "500 K": 0.141, "600 K": 0.141}, "notes_on_the_results": {"cautions": ["In this cell, some interpolated modes away from Γ are imaginary, and are left out."]}}, "run_times": ["r²SCAN+rVV10 relaxation, perturbation theory and Allen–Feldman sums in our DFT code (98 atoms): 1,055 s on 16 vCPUs (AMD EPYC)."]}